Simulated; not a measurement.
{"formula": "C2H5N3S2", "space_group": "P2_1", "property": "effective masses", "method": {"name": "r²SCAN+rVV10 without spin–orbit coupling or phonons, as the bare bands' conductivity masses, averaged over each edge's carriers at 300 K", "program": "The DFT code and BoltzTraP2 26.3.1"}, "notes": ["A carrier's mass is the harmonic mean over directions.", "The distance to the next band is the least at one k-point, among the states within 0.1 eV of the edge.", "Coordinates of k are in the reciprocal axes of the conventional cell.", "The remaining notes are on the crystal's structure and ground state.", "In a crystal of molecules, the gap in r²SCAN+rVV10 was typically 35 to 45% narrower than by G₀W₀ in our tests."], "caution": "The crystal's structure or ground state is in some doubt; see the notes after the results.", "values": {"electron_mass_mₑ": 4.5, "electron_masses_by_direction_mₑ": {"at 5° from c": 2.2, "along b": 6.8, "at 5° from the normal to the bc plane": 17}, "electron_density_of_states_mass_mₑ": 7.2, "effective_density_of_conduction_states_at_300_K_per_cm3": 4.8e+20, "conduction_bottom_at": "near k = (0.31, 0, −0.66)", "distance_to_the_next_conduction_band_eV": 0.0, "hole_mass_mₑ": 5.4, "hole_masses_by_direction_mₑ": {"along b": 3.7, "at 9° from a": 4.5, "at 9° from the normal to the ab plane": 15}, "hole_density_of_states_mass_mₑ": 5.9, "effective_density_of_valence_states_at_300_K_per_cm3": 3.6e+20, "valence_top_at": "Γ", "distance_to_the_next_valence_band_eV": 0.0}, "structure": {"cell": {"a": 4.18, "b": 10.269, "c": 12.738, "beta": 108.19}, "sites": [["C", "2a", 0.0447, 0, 0.152], ["C", "2a", 0.1208, 0.5314, 0.6765], ["C", "2a", 0.3969, 0.4867, 0.3392], ["C", "2a", 0.4363, 0.9657, 0.8336], ["H", "2a", -0.0029, 0.6614, 0.9443], ["H", "2a", 0.1619, 0.0247, 1.0091], ["H", "2a", 0.1514, 0.8357, 0.242], ["H", "2a", 0.1262, 0.3328, 0.3711], ["H", "2a", 0.213, 0.6501, 0.8112], ["H", "2a", 0.2162, 0.4548, 0.469], ["H", "2a", 0.2867, 0.8404, 0.1229], ["H", "2a", 0.3611, 0.1522, 0.676], ["H", "2a", 0.386, 0.3282, 0.2466], ["H", "2a", 0.4929, 0.6412, 0.4409], ["N", "2a", 0.066, 0.0662, 0.0654], ["N", "2a", 0.1098, 0.5614, 0.7817], ["N", "2a", 0.1644, 0.8809, 0.1719], ["N", "2a", 0.2353, 0.4206, 0.3962], ["N", "2a", 0.4305, 0.4257, 0.2478], ["N", "2a", 0.5229, 0.6027, 0.3714], ["S", "2a", 0.0133, 0.8886, 0.3859], ["S", "2a", 0.2798, 0.6539, 0.6173], ["S", "2a", 0.3138, 0.1196, 0.8439], ["S", "2a", 0.4169, 0.843, 0.9222]], "relaxed_in": "r²SCAN+rVV10", "starting_structure": "a calculated one from the Materials Project"}, "ground_state": {"method": "r²SCAN+rVV10", "program": "dft", "energy_above_hull_meV_per_atom": 71, "magnetic_order": "none"}, "notes_on_the_results": {"notes": ["The remaining notes are on the crystal's structure and ground state.", "Learned potentials relaxed some other structures of this formula and put them higher, and DFT didn't calculate them, so one may still be lower."], "on_the_method": {"known_error": "We have no test on crystals of molecules or on bands as narrow as its electrons' and holes', whose masses depend strongly on the functional, and whose real carriers often hop as small polarons."}}, "run_times": {"this_property": ["r²SCAN+rVV10 single point with band energies, 7 runs (48 atoms, 20 k-points): from 13 s (bands at 2 k-points) to 1.9 min (bands at 320 k-points) on 16 vCPUs (Intel Xeon), summing to 6.8 min.", "BoltzTraP2, band interpolation and Boltzmann transport (48 atoms, 8 bands, 522 irreducible k-points): 19 s on 4 vCPUs (AMD EPYC).", "Together these used 1.8 vCPU-hours."]}}